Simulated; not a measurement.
{"series": "AlN with 2 X on cation sites and 2 Sn on cation sites, in a cell of 48 formula units, stress-free", "what_changes": "the element X", "about": "These values are gathered from the members' own records, and the series may have further members that aren't given here. A pair of members is compared in the methods that have both. The methods disagree on it if two put it in opposite orders, each by more than any stated margin, and it's otherwise too close to tell if one is within that margin. Signs are counted likewise. A percentage is null where the mean size is within the margin. Agreement between methods doesn't show that they're right.", "quantities": [{"quantity": "the rock salt phase's energy over the wurtzite phase's, in meV per formula unit", "methods_and_checks": ["DFT, from structures that the learned potential PET-MAD proposed. Each semilocal functional has its own relaxations, and any other method is a single point on those of r²SCAN+rVV10. Rock salt's cations are always quasi-random. The nearest checks against measurements follow, for r²SCAN+rVV10. The dopant's share past which rock salt is lower than wurtzite, against where it first appears in films: 33% off on 4 values (mark 25%). This missed our marks. It's 49% against 35 to 40% in AlScN, 37% against 58% in ZnMgO, and 19% against 30% in AlCrN."], "members": [{"member": "Be", "r²SCAN+rVV10": 353.3, "r²SCAN": 393.6, "PBEsol": 265.3, "LDA": 254.2, "HSE06": 346.6}, {"member": "Mg", "r²SCAN+rVV10": 317.5, "r²SCAN": 359.5, "PBEsol": 231.7, "LDA": 218.6, "HSE06": 313.1}, {"member": "Ca", "r²SCAN+rVV10": 340.7, "r²SCAN": 383.2, "PBEsol": 249.9, "LDA": 237.4, "HSE06": 338.3}, {"member": "Sr", "r²SCAN+rVV10": 404.2, "r²SCAN": 445.9, "PBEsol": 307.4, "LDA": 299.2, "HSE06": 399.6}, {"member": "Zn", "r²SCAN+rVV10": 360.7, "r²SCAN": 403.2, "PBEsol": 274.6, "LDA": 264.4, "HSE06": 356.2}], "agreement": {"margin": 2.0, "all methods": {"on_each_member's_sign": {"agree": 5, "disagree": 0}, "on_each_pair's_order": {"agree": 10, "disagree": 0}}, "r²SCAN against r²SCAN+rVV10": {"on_each_member's_sign": {"agree": 5, "disagree": 0}, "on_each_pair's_order": {"agree": 10, "disagree": 0}, "mean_difference": 41.8, "mean_absolute_difference_as_percent_of_the_mean_size": 11.8, "mean_absolute_difference_in_changes_between_members_as_percent_of_their_mean_size": 2.7}, "PBEsol against r²SCAN+rVV10": {"on_each_member's_sign": {"agree": 5, "disagree": 0}, "on_each_pair's_order": {"agree": 10, "disagree": 0}, "mean_difference": -89.5, "mean_absolute_difference_as_percent_of_the_mean_size": 25.2, "mean_absolute_difference_in_changes_between_members_as_percent_of_their_mean_size": 13.8}, "LDA against r²SCAN+rVV10": {"on_each_member's_sign": {"agree": 5, "disagree": 0}, "on_each_pair's_order": {"agree": 10, "disagree": 0}, "mean_difference": -101.0, "mean_absolute_difference_as_percent_of_the_mean_size": 28.3, "mean_absolute_difference_in_changes_between_members_as_percent_of_their_mean_size": 11.3}, "HSE06 against r²SCAN+rVV10": {"on_each_member's_sign": {"agree": 5, "disagree": 0}, "on_each_pair's_order": {"agree": 10, "disagree": 0}, "mean_difference": -4.52, "mean_absolute_difference_as_percent_of_the_mean_size": 1.3, "mean_absolute_difference_in_changes_between_members_as_percent_of_their_mean_size": 4.6}}}, {"quantity": "the wurtzite phase's gap, in eV", "methods_and_checks": ["DFT, from structures that the learned potential PET-MAD proposed. Each semilocal functional has its own relaxations, and any other method is a single point on those of r²SCAN+rVV10. The gap counts a defect's level. The nearest checks against measurements follow. The HSE06 gap, against AlScN, AlBN, AlYN and ZnMgO films: 12% off on 13 values (mark 10%); the changes are 39% off; 7 of 8 go the right way. This missed our marks."], "members": [{"member": "Be", "r²SCAN+rVV10": 3.97, "r²SCAN": 3.98, "PBEsol": 3.32, "LDA": 3.51, "HSE06": 4.8}, {"member": "Mg", "r²SCAN+rVV10": 3.88, "r²SCAN": 3.88, "PBEsol": 3.23, "LDA": 3.43, "HSE06": 4.71}, {"member": "Ca", "r²SCAN+rVV10": 3.52, "r²SCAN": 3.52, "PBEsol": 2.91, "LDA": 3.1, "HSE06": 4.38}, {"member": "Sr", "r²SCAN+rVV10": 3.28, "r²SCAN": 3.29, "PBEsol": 2.68, "LDA": 2.87, "HSE06": 4.13}, {"member": "Zn", "r²SCAN+rVV10": 3.66, "r²SCAN": 3.66, "PBEsol": 3.05, "LDA": 3.24, "HSE06": 4.53}], "agreement": {"margin": 0.03, "all methods": {"on_each_member's_sign": {"agree": 5, "disagree": 0}, "on_each_pair's_order": {"agree": 10, "disagree": 0}}, "r²SCAN against r²SCAN+rVV10": {"on_each_member's_sign": {"agree": 5, "disagree": 0}, "on_each_pair's_order": {"agree": 10, "disagree": 0}, "mean_difference": 0.004, "mean_absolute_difference_as_percent_of_the_mean_size": 0.1, "mean_absolute_difference_in_changes_between_members_as_percent_of_their_mean_size": 1.7}, "PBEsol against r²SCAN+rVV10": {"on_each_member's_sign": {"agree": 5, "disagree": 0}, "on_each_pair's_order": {"agree": 10, "disagree": 0}, "mean_difference": -0.624, "mean_absolute_difference_as_percent_of_the_mean_size": 17.0, "mean_absolute_difference_in_changes_between_members_as_percent_of_their_mean_size": 8.0}, "LDA against r²SCAN+rVV10": {"on_each_member's_sign": {"agree": 5, "disagree": 0}, "on_each_pair's_order": {"agree": 10, "disagree": 0}, "mean_difference": -0.432, "mean_absolute_difference_as_percent_of_the_mean_size": 11.8, "mean_absolute_difference_in_changes_between_members_as_percent_of_their_mean_size": 7.5}, "HSE06 against r²SCAN+rVV10": {"on_each_member's_sign": {"agree": 5, "disagree": 0}, "on_each_pair's_order": {"agree": 10, "disagree": 0}, "mean_difference": 0.848, "mean_absolute_difference_as_percent_of_the_mean_size": 23.2, "mean_absolute_difference_in_changes_between_members_as_percent_of_their_mean_size": 6.3}}}, {"quantity": "the barrier to uniform reversal by the layered hexagonal structure, in meV per formula unit", "methods_and_checks": ["DFT, from structures that the learned potential PET-MAD proposed. Each semilocal functional has its own relaxations, and any other method is a single point on those of r²SCAN+rVV10. A barrier is its top over the starting state, so it leaves out the larger climb from any lower structure on the way. Barriers have no measured values. The nearest checks against measurements follow, for r²SCAN+rVV10. The steepest slope of a uniform reversal's energy against its polarisation, in stress-free cells, against alloy films' coercive fields: 4.0 times as large on 9 values (mark 50%). This missed our marks. In clamped AlScN it's 6 times. Films switch by nuclei and moving walls. That slope's relative changes, against those of coercive fields: the changes are 39% off; 12 of 14 go the right way. This met our marks."], "members": [{"member": "Be", "r²SCAN+rVV10": 246.2, "r²SCAN": 255.1, "PBEsol": 214.6, "LDA": 214.6, "HSE06": 244.4}, {"member": "Mg", "r²SCAN+rVV10": 227.2, "r²SCAN": 236.2, "PBEsol": 197.1, "LDA": 196.6, "HSE06": 225.8}, {"member": "Ca", "r²SCAN+rVV10": 236.0, "r²SCAN": 245.2, "PBEsol": 201.6, "LDA": 200.6, "HSE06": 234.7}, {"member": "Sr", "r²SCAN+rVV10": 270.1, "r²SCAN": 279.2, "PBEsol": 231.2, "LDA": 232.0, "HSE06": 267.2}, {"member": "Zn", "r²SCAN+rVV10": 248.9, "r²SCAN": 258.0, "PBEsol": 217.8, "LDA": 218.4, "HSE06": 247.0}], "agreement": {"margin": 2.0, "all methods": {"on_each_member's_sign": {"agree": 5, "disagree": 0}, "on_each_pair's_order": {"agree": 10, "disagree": 0}}, "r²SCAN against r²SCAN+rVV10": {"on_each_member's_sign": {"agree": 5, "disagree": 0}, "on_each_pair's_order": {"agree": 10, "disagree": 0}, "mean_difference": 9.06, "mean_absolute_difference_as_percent_of_the_mean_size": 3.7, "mean_absolute_difference_in_changes_between_members_as_percent_of_their_mean_size": 0.7}, "PBEsol against r²SCAN+rVV10": {"on_each_member's_sign": {"agree": 5, "disagree": 0}, "on_each_pair's_order": {"agree": 10, "disagree": 0}, "mean_difference": -33.2, "mean_absolute_difference_as_percent_of_the_mean_size": 13.5, "mean_absolute_difference_in_changes_between_members_as_percent_of_their_mean_size": 21.2}, "LDA against r²SCAN+rVV10": {"on_each_member's_sign": {"agree": 5, "disagree": 0}, "on_each_pair's_order": {"agree": 10, "disagree": 0}, "mean_difference": -33.2, "mean_absolute_difference_as_percent_of_the_mean_size": 13.5, "mean_absolute_difference_in_changes_between_members_as_percent_of_their_mean_size": 20.3}, "HSE06 against r²SCAN+rVV10": {"on_each_member's_sign": {"agree": 5, "disagree": 0}, "on_each_pair's_order": {"agree": 10, "disagree": 0}, "mean_difference": -1.86, "mean_absolute_difference_as_percent_of_the_mean_size": 0.8, "mean_absolute_difference_in_changes_between_members_as_percent_of_their_mean_size": 3.7}}}, {"quantity": "the barrier on the lowest free path found, in meV per formula unit", "methods_and_checks": ["DFT, from structures that the learned potential PET-MAD proposed. Each semilocal functional has its own relaxations, and any other method is a single point on those of r²SCAN+rVV10. A barrier is its top over the starting state, so it leaves out the larger climb from any lower structure on the way. On a free path the rows of atoms needn't reverse in step, so its barrier depends on the cell's size. The main method is r²SCAN+rVV10. The other methods have only the saddle that is highest in the main one. Barriers have no measured values. The nearest checks against measurements follow, for r²SCAN+rVV10. The steepest slope of a uniform reversal's energy against its polarisation, in stress-free cells, against alloy films' coercive fields: 4.0 times as large on 9 values (mark 50%). This missed our marks. In clamped AlScN it's 6 times. Films switch by nuclei and moving walls. That slope's relative changes, against those of coercive fields: the changes are 39% off; 12 of 14 go the right way. This met our marks."], "members": [{"member": "Be", "r²SCAN+rVV10": 90.4, "r²SCAN": 86.9, "PBEsol": 88.2, "LDA": 91.6, "HSE06": 87.6}, {"member": "Mg", "r²SCAN+rVV10": 86.8, "r²SCAN": 83.1, "PBEsol": 84.8, "LDA": 88.4, "HSE06": 83.7}, {"member": "Ca", "r²SCAN+rVV10": 84.9, "r²SCAN": 81.1, "PBEsol": 83.1, "LDA": 86.4, "HSE06": 81.5}, {"member": "Sr", "r²SCAN+rVV10": 83.9, "r²SCAN": 80.5, "PBEsol": 81.5, "LDA": 85.0, "HSE06": 80.7}, {"member": "Zn", "r²SCAN+rVV10": 91.2, "r²SCAN": 87.3, "PBEsol": 88.9, "LDA": 92.7, "HSE06": 87.2}], "agreement": {"margin": 2.0, "all methods": {"on_each_member's_sign": {"agree": 5, "disagree": 0}, "on_each_pair's_order": {"agree": 7, "disagree": 0, "too_close_to_tell": 3}}, "r²SCAN against r²SCAN+rVV10": {"on_each_member's_sign": {"agree": 5, "disagree": 0}, "on_each_pair's_order": {"agree": 7, "disagree": 0, "too_close_to_tell": 3}, "mean_difference": -3.66, "mean_absolute_difference_as_percent_of_the_mean_size": 4.2, "mean_absolute_difference_in_changes_between_members_as_percent_of_their_mean_size": 6.5}, "PBEsol against r²SCAN+rVV10": {"on_each_member's_sign": {"agree": 5, "disagree": 0}, "on_each_pair's_order": {"agree": 7, "disagree": 0, "too_close_to_tell": 3}, "mean_difference": -2.14, "mean_absolute_difference_as_percent_of_the_mean_size": 2.4, "mean_absolute_difference_in_changes_between_members_as_percent_of_their_mean_size": 7.5}, "LDA against r²SCAN+rVV10": {"on_each_member's_sign": {"agree": 5, "disagree": 0}, "on_each_pair's_order": {"agree": 7, "disagree": 0, "too_close_to_tell": 3}, "mean_difference": 1.38, "mean_absolute_difference_as_percent_of_the_mean_size": 1.6, "mean_absolute_difference_in_changes_between_members_as_percent_of_their_mean_size": 6.5}, "HSE06 against r²SCAN+rVV10": {"on_each_member's_sign": {"agree": 5, "disagree": 0}, "on_each_pair's_order": {"agree": 7, "disagree": 0, "too_close_to_tell": 3}, "mean_difference": -3.3, "mean_absolute_difference_as_percent_of_the_mean_size": 3.8, "mean_absolute_difference_in_changes_between_members_as_percent_of_their_mean_size": 13.4}}}, {"quantity": "the polarisation that reverses by the layered hexagonal structure, in μC/cm²", "methods_and_checks": ["DFT, from structures that the learned potential PET-MAD proposed. Each semilocal functional has its own relaxations, and any other method is a single point on those of r²SCAN+rVV10. The nearest checks against measurements follow, for r²SCAN+rVV10. The polarisation, against the remanent one of AlScN, AlBN, AlYN, AlGdN, GaScN and ZnMgO films: 7% off on 15 values (mark 10%); the changes are 37% off; 6 of 6 go the right way. This met our marks."], "members": [{"member": "Be", "r²SCAN+rVV10": 134.8, "r²SCAN": 134.5, "PBEsol": 133.8, "LDA": 135.9}, {"member": "Mg", "r²SCAN+rVV10": 132.7, "r²SCAN": 132.5, "PBEsol": 131.7, "LDA": 133.8}, {"member": "Ca", "r²SCAN+rVV10": 130.9, "r²SCAN": 130.6, "PBEsol": 129.9, "LDA": 132.0}, {"member": "Sr", "r²SCAN+rVV10": 130.3, "r²SCAN": 130.0, "PBEsol": 129.3, "LDA": 131.4}, {"member": "Zn", "r²SCAN+rVV10": 133.7, "r²SCAN": 133.4, "PBEsol": 132.7, "LDA": 134.9}], "agreement": {"margin": 0.3, "all methods": {"on_each_member's_sign": {"agree": 5, "disagree": 0}, "on_each_pair's_order": {"agree": 10, "disagree": 0}}, "r²SCAN against r²SCAN+rVV10": {"on_each_member's_sign": {"agree": 5, "disagree": 0}, "on_each_pair's_order": {"agree": 10, "disagree": 0}, "mean_difference": -0.28, "mean_absolute_difference_as_percent_of_the_mean_size": 0.2, "mean_absolute_difference_in_changes_between_members_as_percent_of_their_mean_size": 1.7}, "PBEsol against r²SCAN+rVV10": {"on_each_member's_sign": {"agree": 5, "disagree": 0}, "on_each_pair's_order": {"agree": 10, "disagree": 0}, "mean_difference": -1.0, "mean_absolute_difference_as_percent_of_the_mean_size": 0.8, "mean_absolute_difference_in_changes_between_members_as_percent_of_their_mean_size": 0.0}, "LDA against r²SCAN+rVV10": {"on_each_member's_sign": {"agree": 5, "disagree": 0}, "on_each_pair's_order": {"agree": 10, "disagree": 0}, "mean_difference": 1.12, "mean_absolute_difference_as_percent_of_the_mean_size": 0.8, "mean_absolute_difference_in_changes_between_members_as_percent_of_their_mean_size": 1.7}}}]}